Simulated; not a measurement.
{"formula": "ZnBeSi2N4", "space_group": "I-4", "property": "self-trapping of a carrier as a small polaron", "of": {"carrier": "electron"}, "method": {"name": "r²SCAN supercell at one k-point, searched from several distortions in PBEsol, with the carrier's self-interaction avoided by taking its energy from an orbital of the distorted, neutral cell and its forces from a run with a twentieth of it", "program": "VASP 6.6.1, with our DFT code for the permittivities", "known_error": "In 34 cases in oxides and halides, of which only three were free holes, it agreed with measurement on whether a carrier traps itself."}, "notes": ["A starting distortion around a single atom was calculated for Zn and Si, and for no other element.", "Only a few of the crystal's bonds and sites were distorted, so a trap elsewhere isn't ruled out.", "The remaining notes are on the crystal's structure and ground state.", "The gap in r²SCAN is typically 20 to 30% too narrow, by our tests."], "structure": {"cell": {"a": 4.24, "c": 8.256}, "sites": [["Zn", "2a", 0, 0, 0], ["Be", "2c", 0, 0.5, 0.25], ["Si", "2b", 0, 0, 0.5], ["Si", "2d", 0, 0.5, 0.75], ["N", "8g", 0.219, 0.2311, 0.6336]], "relaxed_in": "r²SCAN", "starting_structure": "a calculated one from the Open Quantum Materials Database"}, "values": {"trapping_energy_eV": 0.0}, "ground_state": {"method": "r²SCAN", "program": "our DFT code", "energy_above_hull_meV_per_atom": 51, "magnetic_order": "none"}, "notes_on_the_results": {"notes": ["The supercell has 96 atoms, and its images lie 9.9 Å apart. In that cell, at one mean-value k-point, away from Γ, VASP relaxed four starting distortions with PBEsol, in which none bound the electron, and then the likeliest of them with r²SCAN. In r²SCAN, at that k-point, the undistorted cell's lowest empty orbital is 30% on Zn, 29% on N, 21% on Si and 19% on Be, counting only what lies within spheres about the atoms, which would miss much of it if it is s-like.", "No self-trapped electron was found. From the likeliest starting structure it spread too far to count as localised in both functionals, even when the forces that it exerts on the atoms were artificially increased. So the trapping energy is given as 0. A large polaron, wider than the cell, isn't ruled out."]}, "run_times": {"this_property": ["Our DFT code, r²SCAN single point (8 atoms, 128 k-points): 6 s on 4 vCPUs (Intel Xeon Platinum 8259CL).", "Our DFT code, r²SCAN DFPT Γ-point phonons, permittivity and Born charges with their ground state (8 atoms, 128 k-points, further k-points of its own for the field's response): 12 s on 16 vCPUs (AMD EPYC)."]}}